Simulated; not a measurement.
{"material": "amorphous In₄₂Sn₂₇Ge₁₈Si₁₃ oxide", "nominal_atomic_percent": {"Ge": 6.45, "In": 15.05, "O": 64.16, "Si": 4.66, "Sn": 9.68}, "how_its_cells_were_made": "The learned potential PET-MAD-S 1.6 cooled 6 melts of about 101 atoms (starting temperature 3300 to 3700 K) at 73 to 82 K/ps, with its pressure corrected to DFT's, to 45% of their starting temperature, and then to 300 K in a few ps. VASP, in r²SCAN+rVV10 without spin, then relaxed each glass's atoms and volume at 0 K. Springs kept the hot anions from pairing. So fast a quench leaves more disorder than a real glass has, and the composition may really crystallise or unmix.", "cell": "Number 2 of 6. One cell's values scatter about the glass's.", "atoms_in_the_cell": {"Ge": 7, "In": 14, "O": 63, "Si": 4, "Sn": 10}, "structure": {"method": "A learned potential's quench, last relaxed in r²SCAN+rVV10 by our DFT code.", "cubic_cell_side_angstrom": 10.838, "positions_angstrom": {"Ge": [[6.17, 8.37, 10.33], [3.81, 8.37, 1.42], [6.92, 8.16, 7.6], [3.12, 6.12, 9.26], [7.66, 0.27, 5.62], [2.27, 0.82, 3.79], [10.6, 0.85, 1.75]], "In": [[5.01, 0.22, 2.98], [4.77, 9.0, 5.11], [0.05, 9.95, 5.06], [8.39, 4.12, 5.08], [4.48, 2.97, 10.08], [1.78, 4.92, 6.86], [10.48, 6.63, 9.78], [1.1, 3.09, 9.42], [6.65, 5.24, 10.14], [10.07, 7.11, 6.45], [5.2, 5.83, 5.03], [2.27, 9.04, 7.56], [4.71, 0.08, 8.52], [9.2, 8.9, 0.96]], "O": [[4.12, 9.75, 6.94], [1.29, 0.73, 5.45], [3.11, 0.93, 2.08], [6.3, 1.33, 2.01], [6.32, 9.44, 8.75], [6.49, 7.09, 9.08], [10.8, 3.36, 4.55], [9.96, 8.77, 9.9], [0.51, 4.81, 0.11], [2.56, 2.55, 4.05], [6.36, 6.99, 0.77], [1.13, 6.24, 5.48], [6.52, 4.62, 6.12], [7.22, 9.5, 0.43], [3.59, 4.45, 5.68], [6.01, 7.63, 6.23], [7.59, 2.73, 3.92], [1.82, 8.79, 5.35], [0.12, 9.13, 7.23], [2.97, 7.03, 7.77], [9.16, 5.95, 4.92], [9.31, 0.66, 5.08], [3.56, 10.65, 4.38], [1.92, 6.9, 10.31], [10.01, 4.85, 2.57], [2.42, 4.56, 8.8], [5.69, 3.84, 0.62], [1.16, 2.97, 7.29], [2.72, 10.43, 9.18], [7.99, 9.79, 6.78], [9.83, 8.32, 4.62], [1.22, 7.25, 3.22], [4.59, 5.28, 9.67], [6.11, 6.87, 3.57], [4.87, 2.17, 5.32], [10.07, 0.91, 7.74], [0.67, 0.15, 3.09], [7.16, 1.47, 6.87], [8.3, 7.63, 2.39], [4.89, 9.03, 2.62], [3.63, 7.19, 4.69], [3.5, 6.68, 1.69], [9.04, 0.06, 1.66], [2.33, 9.28, 1.21], [4.49, 8.67, 10.62], [7.49, 5.13, 2.18], [8.7, 5.55, 10.43], [8.09, 2.67, 0.91], [9.91, 2.97, 9.74], [0.47, 0.5, 0.22], [2.61, 2.16, 10.47], [10.78, 2.61, 1.95], [4.88, 4.01, 3.47], [1.72, 4.59, 2.67], [9.25, 3.25, 6.76], [6.92, 3.43, 8.72], [4.42, 2.2, 8.11], [10.58, 7.21, 1.24], [8.3, 0.54, 9.49], [8.63, 7.75, 7.86], [5.43, 0.94, 10.33], [0.06, 5.93, 7.92], [6.4, 10.45, 4.62]], "Si": [[0.38, 3.8, 3.07], [2.02, 7.33, 4.67], [6.95, 6.66, 2.26], [3.92, 3.26, 4.58]], "Sn": [[5.78, 2.97, 6.93], [7.27, 0.76, 0.37], [9.51, 4.05, 0.62], [10.74, 2.02, 6.11], [9.4, 9.88, 8.31], [6.55, 3.34, 2.36], [1.6, 6.17, 1.4], [8.58, 2.27, 8.4], [9.95, 6.83, 3.28], [2.45, 0.2, 0.25]]}}, "density": {"method": "The volume that VASP's r²SCAN+rVV10 gave after the learned potential's quench.", "known_error": "It was 4% from the measured density (root mean square) in 45 oxide glasses and dense films.", "g_per_cm3": 5.77}, "thermal_conductivity": {"method": "Calculated by the harmonic theory of Allen and Feldman, in r²SCAN+rVV10 without spin, by our plane-wave PAW DFT code. That relaxed the cell's atoms again at its volume, to 0.003 eV/Å, and found its force constants by perturbation theory, at 500 eV and Γ. They were interpolated to 4×4×4 wavevectors, with the long-ranged forces of the Born charges. A mode's diffusivity sums its couplings to the others by the heat flux, and we gave that sum's delta function a Gaussian's standard deviation of 1.1 meV, which is four spacings of the lower half of the modes. The modes have Bose–Einstein statistics, and the structure is frozen at every temperature. Anharmonicity, the long free paths of sound waves, any electrons' heat and a film's interfaces are left out.", "known_error": "It usually reads low, and it failed its check on films. For about 55 bulk oxide glasses at room temperature, it gave a median 0.8 of the measured value, and 0.65 to 1.1 for eight in ten. About a quarter of those were measured as diffusivities, which we multiplied by our own heat capacities. For 19 oxide and nitride films the median was 0.8 too, but that range was 0.5 to 1.6, and it predicted the changes between one laboratory's films no better than assuming none. In–Zn and In–Ga–Zn oxides read 0.45 to 0.75, and no oxide of Hf or Zr could be checked. Other temperatures are nearly unchecked, and the cold values can be much lower still, as Si₃N₄'s was at 100 K.", "at_300_k_w_per_m_k": 0.676, "along_x_y_and_z_at_300_k_w_per_m_k": [0.655, 0.676, 0.697], "by_temperature_w_per_m_k": {"100 K": 0.396, "150 K": 0.513, "200 K": 0.589, "250 K": 0.64, "300 K": 0.676, "400 K": 0.72, "500 K": 0.745, "600 K": 0.76}}, "dielectric_response": {"method": "Perturbation theory in r²SCAN+rVV10 by our DFT code, on a shifted 2×2×2 mesh, with the ions' part from the harmonic modes at Γ. One soft mode can dominate that part in a cell.", "known_error": "These weren't themselves checked against measurements. In 356 oxide cells both constants were a median 2% above those of a method in VASP, whose static constant erred by about 25% against measured oxides. That one was 1.6 to 1.8 times too high for five of nine films with much La or Zr, and only 0.4 to 0.6 of the four highest measured constants, those of Nb₂O₅, SrTa₂O₆, LaLuO₃ and a bismuth borate.", "electronic_dielectric_constant": 3.82, "static_dielectric_constant": 13.0, "mean_born_charges_e": {"Ge": 3.5, "In": 3.3, "O": -1.97, "Si": 3.36, "Sn": 4.02}}, "run_times": ["r²SCAN+rVV10 relaxation, perturbation theory with a field and Allen–Feldman sums in our DFT code (98 atoms): 564 s on 16 vCPUs (AMD EPYC)."]}